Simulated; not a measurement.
{"series": "S in place of Sb at the dislocations of AlSb", "what_changes": "the dislocation", "about": "These values are gathered from the members' own records, and the series may have further members that aren't given here. A pair of members is compared in the methods that have both. The methods disagree on it if two put it in opposite orders, each by more than any stated margin, and it's otherwise too close to tell if one is within that margin. Signs are counted likewise. A percentage is null where the mean size is within the margin. Agreement between methods doesn't show that they're right.", "quantities": [{"quantity": "the binding energy at the best place found, with the Fermi level at mid-gap unless a note says otherwise, in eV (positive for attraction)", "methods_and_checks": ["Plane-wave PAW DFT, on periodic arrays of dislocations 1 to 4 nm apart. r²SCAN relaxed the structures, and the other methods are single points. This kind of calculation missed its small check against measurements. In Si, r²SCAN binds neutral O 44% and neutral B 90% more strongly than measured, and neutral Au 53% more weakly, though measurements average over sites. A weaker check of sites, mostly against images of nitride alloys, passed with 9 of 10: in eight cases in GaN, AlN and diamond (four from one experiment) r²SCAN puts the solute on the observed side of the core, as its size alone would, and in GaN it picks the dislocation that gathers more Al, but not the one that gathers more Mg. Binding energies in other hosts, and the charge levels, are unchecked."], "members": [{"member": "30° Shockley partial (Al core)", "note": "Its charge is +1 at the core and +1 in the perfect crystal. Its record lists doubts.", "r²SCAN": 0.6, "HSE06": 0.61, "dielectric-dependent r²SCAN hybrid": 0.62}, {"member": "30° Shockley partial (Sb core)", "note": "Its charge is −1 at the core and +1 in the perfect crystal. Its record lists doubts.", "r²SCAN": 1.66, "HSE06": 1.51, "dielectric-dependent r²SCAN hybrid": 1.66}, {"member": "90° Shockley partial (Al core; double period)", "note": "Its charge is +1 at the core and +1 in the perfect crystal. Its record lists doubts.", "r²SCAN": 0.78, "HSE06": 0.79, "dielectric-dependent r²SCAN hybrid": 0.8}, {"member": "90° Shockley partial (Sb core; double period)", "note": "Its charge is −1 at the core and +1 in the perfect crystal. Its Fermi level is 40% of the way up the gap. Its record lists doubts.", "r²SCAN": 1.48, "HSE06": 1.29, "dielectric-dependent r²SCAN hybrid": 1.4}], "agreement": {"margin": 0.03, "all methods": {"on_each_member's_sign": {"agree": 4, "disagree": 0}, "on_each_pair's_order": {"agree": 6, "disagree": 0}}, "HSE06 against r²SCAN": {"on_each_member's_sign": {"agree": 4, "disagree": 0}, "on_each_pair's_order": {"agree": 6, "disagree": 0}, "mean_difference": -0.08, "mean_absolute_difference_as_percent_of_the_mean_size": 8.0, "mean_absolute_difference_in_changes_between_members_as_percent_of_their_mean_size": 19.6}, "dielectric-dependent r²SCAN hybrid against r²SCAN": {"on_each_member's_sign": {"agree": 4, "disagree": 0}, "on_each_pair's_order": {"agree": 6, "disagree": 0}, "mean_difference": -0.01, "mean_absolute_difference_as_percent_of_the_mean_size": 2.7, "mean_absolute_difference_in_changes_between_members_as_percent_of_their_mean_size": 8.2}}}]}